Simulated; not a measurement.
{"formula": "SrCaMg2Ni", "space_group": "P4/mmm", "property": "magnetic ground state among collinear orders", "method": {"name": "r²SCAN", "program": "dft", "known_error": "On metals of V to Ni other than oxides and halides in our tests, it told rightly whether a magnet has a net moment or is an antiferromagnet in 82 of 96, made strong magnets' net moments 14% too large on average, and gave moments to 13 of 22 that have no magnetic order. Its competing phases and elements may have used any of our builds. Put on one zero, their energies agreed within 0.13 meV per atom in nine of ten, but about one magnetic run in fifty ended in another state."}, "notes": ["The moments are spins alone, and a site's is that within a sphere whose radius is about 0.4 of its atom's shortest bond.", "The polarisation is averaged over about 0.1 eV.", "Moments that are too large can reverse the polarisation's sign, as they do in iron.", "In our tests r²SCAN made most magnetic metals' net moments too large, a few by over half. A weak moment can be several times too large, and even a large one may not be real."], "caution": "Some of these results are doubtful; see the notes after them.", "values": {"magnetic_order": "ferromagnetic", "kind_of_order_is_decided_in_this_method": true, "net_moment_μB_per_formula_unit": 0.57, "magnetisation_T": 0.048, "site_moments_μB": {"Sr": 0.12, "Ni": 0.23}, "spin_polarisation_at_fermi_level_percent": 15, "list_of_orders": [{"order": "parallel spins", "energy_meV_per_magnetic_atom": 0}, {"order": "no moments", "energy_meV_per_magnetic_atom": 9.2}]}, "structure": {"cell": {"a": 5.169, "c": 5.197}, "sites": [["Sr", "1a", 0, 0, 0], ["Ca", "1c", 0.5, 0.5, 0], ["Mg", "2e", 0, 0.5, 0.5], ["Ni", "1d", 0.5, 0.5, 0.5]], "relaxed_in": "r²SCAN", "starting_structure": "a calculated one from the Alexandria database"}, "ground_state": {"method": "r²SCAN", "program": "dft", "energy_above_hull_meV_per_atom": 102}, "notes_on_the_results": {"notes": ["By their coarse meshes of k-points, the list's energies can be several meV off.", "DFT often gives a metal weak moments that the real one lacks, so this one's may not be real.", "This is the lowest state found from eight collinear starts. The list's distances and energies, per Ni, are from rougher runs with fewer k-points, on the structure relaxed from parallel spins. With the full k-points, and relaxed only where that promised a gain, the best other state lies 11.6 meV per Ni higher."]}}